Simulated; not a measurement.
{"formula": "SrAl4S7", "space_group": "Pmn2_1", "property": "Bader charges", "method": {"name": "r²SCAN, with Bader's analysis of the density", "program": "our DFT code", "known_error": "In our tests on over 100 crystals, our DFT code's and VASP's mean charges of an element differed by 0.01 e in the median, and by about 0.3 e at most, in perchlorates, where our DFT code's match a calculation with all the electrons."}, "notes": ["Sites are numbered by element in the order of the structure's list, and are given only where an element's atoms differ by 0.05 e or more.", "A Bader charge is not an oxidation state: in a salt it's usually smaller, and in an alloy it also counts how the atoms share the space.", "Our own script averages the atoms' charges, and gives any maximum of the density on a bond between two like atoms of a non-metal or metalloid to those atoms.", "The remaining notes are on the crystal's structure and ground state.", "The gap in r²SCAN is typically 20 to 30% too narrow, by our tests."], "values": {"mean_charges_e": {"Sr": 1.65, "Al": 2.35, "S": -1.58}, "charges_of_unlike_sites_e": {"S1": -1.55, "S2": -1.56, "S3": -1.56, "S4": -1.62}, "mean_basin_volumes_Å3": {"Sr": 22.9, "Al": 5.1, "S": 33.5}}, "structure": {"cell": {"a": 14.989, "b": 6.253, "c": 5.93}, "sites": [["Sr", "2a", 0, 0.1087, 0], ["Al", "4b", 0.1196, 0.662, 0.3215], ["Al", "4b", 0.248, 0.1774, 0.3348], ["S", "2a", 0, 0.8427, 0.4415], ["S", "4b", 0.1164, 0.3177, 0.4188], ["S", "4b", 0.1196, 0.7047, 0.9458], ["S", "4b", 0.248, 0.826, 0.4465]], "relaxed_in": "r²SCAN", "starting_structure": "a calculated one from the Alexandria database"}, "ground_state": {"method": "r²SCAN", "program": "our DFT code", "energy_above_hull_meV_per_atom": 42, "magnetic_order": "none"}, "run_times": {"this_property": ["Our DFT code, r²SCAN single point with Bader charges (24 atoms, 80 k-points): 23 s on 16 vCPUs (AMD EPYC)."]}}